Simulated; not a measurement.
{"formula": "Ni3GeS", "space_group": "Pmc2_1", "property": "relaxed structure and formation energy", "method": {"name": "r²SCAN", "program": "dft", "known_error": "On compounds other than oxides and halides in our tests, it missed measured formation enthalpies by 0.06 eV per atom and volumes by 1.6% on average. Its competing phases and elements may have used any of our builds. Put on one zero, their energies agreed within 0.13 meV per atom in nine of ten, but about one magnetic run in fifty ended in another state."}, "notes": ["A learned potential took the relaxation's first steps, and DFT finished it. No distortion of lower symmetry was looked for, except any that an order of spins or orbitals brings, so the crystal may be unstable against one.", "The hull is built from a list of measured and predicted phases of these elements, in the same method. Most of those were relaxed by a learned potential and then loosely by DFT, which in a few left the potential's cell as it was.", "In our tests the cohesive energies of 22 transition metals missed by 0.4 eV per atom on average, and a compound carries its elements' errors in proportion.", "The states at the Fermi level are averaged over about 0.1 eV.", "A label such as Ni1 counts that element's sites, in the structure's order.", "Our list of phases has no other structure of this formula, so none was compared."], "values": {"formation_energy_eV_per_atom": -0.316, "energy_above_hull_meV_per_atom": 40, "cohesive_energy_eV_per_atom": 4.47, "band_gap_eV": 0.0, "states_at_fermi_level_per_eV_per_atom": 0.49, "unenhanced_sommerfeld_coefficient_mJ_per_K2_per_mol_of_atoms": 1.15, "density_g_per_cm3": 6.91, "volume_Å3_per_atom": 13.49, "magnetic_order": "none", "dimensions_of_bonding": 3, "is_polar": true, "nearest_neighbours_Å": {"Ni–S": 2.17, "Ni–Ge": 2.28}, "neighbours": {"Ni1": "1 S at 2.22 Å, 4 Ge (2 at 2.41 and 2 at 2.70 Å) and 6 Ni at 2.63 to 2.82 Å", "Ni2": "2 S at 2.17 Å, 2 Ge at 2.28 Å and 4 Ni (2 at 2.51, 1 at 2.63 and 1 at 2.82 Å)", "Ni3": "2 S at 2.19 Å, 2 Ge at 2.30 and 2.43 Å and 6 Ni (2 at 2.51, 2 at 2.66 and 2 at 2.80 Å)", "Ge": "8 Ni at 2.28 to 2.70 Å", "S": "5 Ni (2 at 2.17, 2 at 2.19 and 1 at 2.22 Å)"}, "shortest_distances_of_other_pairs_Å": {"Ge–Ge": 3.44}, "lowest_mixture_of_other_formulas": [{"formula": "Ni5GeS2", "space_group": "I4/mmm", "share_of_atoms": 0.533, "formation_energy_eV_per_atom": -0.376, "structure_is_by_analogy": true}, {"formula": "Ni3Ge2", "space_group": "Pnma", "share_of_atoms": 0.333, "formation_energy_eV_per_atom": -0.271, "structure_is_by_analogy": true}, {"formula": "NiS", "space_group": "P6_3/mmc", "share_of_atoms": 0.133, "formation_energy_eV_per_atom": -0.486}], "energy_above_that_mixture_meV_per_atom": 40}, "structure": {"cell": {"a": 3.631, "b": 6.488, "c": 5.724}, "sites": [["Ni", "2a", 0, 0.0827, 0], ["Ni", "2a", 0, 0.3161, 0.415], ["Ni", "2b", 0.5, 0.2013, 0.6889], ["Ge", "2b", 0.5, 0.1466, 0.268], ["S", "2a", 0, 0.3688, 0.7887]], "relaxed_in": "r²SCAN", "before_relaxation": {"source": "a calculated one from the Alexandria database", "space_group": "Pmc2_1", "cell": {"a": 3.685, "b": 6.556, "c": 5.739}, "sites": [["Ni", "2a", 0, 0.0819, 0], ["Ni", "2a", 0, 0.3158, 0.4156], ["Ni", "2b", 0.5, 0.204, 0.6931], ["Ge", "2b", 0.5, 0.1468, 0.2673], ["S", "2a", 0, 0.3693, 0.7908]]}}, "notes_on_the_results": {"notes": ["The formation energy is relative to ferromagnetic fcc Ni, diamond Ge and orthorhombic S₈.", "The relaxed crystal is itself among the listed phases, one from Alexandria.", "No lower state came from starting with parallel or opposed spins."]}, "run_times": {"relaxation_and_ground_state": ["The learned potential PET-OMat, first guess at the structure, which DFT may not use (10 atoms): 12 s on 4 vCPUs (AMD EPYC).", "r²SCAN single point, 7 runs (10 atoms): from 15 s (224 k-points, light settings) to 35 s (660 k-points) on 4 vCPUs (AMD EPYC), summing to 3.1 min.", "r²SCAN single point, 4 runs (spin-polarised, light settings): from 11 s (10 atoms, 224 k-points) to 26 s (20 atoms, 112 k-points) on 16 vCPUs (AMD EPYC), summing to 72 s.", "r²SCAN relaxation (10 atoms, 280 k-points, 6 steps): 15 s on 16 vCPUs (AMD EPYC).", "r²SCAN single point with band energies (10 atoms, 320 k-points, bands at 282 k-points): 20 s on 16 vCPUs (AMD EPYC).", "Together these used 42 vCPU-minutes."]}}